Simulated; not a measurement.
{"material": "amorphous Ca₀.₉Mg₀.₁O₁ on Ga₂AsSb", "family": "amorphous insulators on silicon, germanium and other cubic channels", "design": {"channel": "Ga2AsSb", "host": "Ca", "guest": "Mg", "share": 0.1, "nitrogen": 0}, "what": "one periodic stack of amorphous Ca₀.₉Mg₀.₁O₁ and Ga₂AsSb(001), with two interfaces", "formula": "Ca71Ga48Mg8As20O91Sb20", "method": "A stack is periodic, with two abrupt interfaces on Ga₂AsSb(001), and has no native oxide, interlayer, hydrogen or fixed charge. Both of the channel's faces end in Ga. The insulator has just enough extra anions to take the electrons of the faces' cut bonds. The channel is an unstrained, ordered cell of eight atoms, and not a random alloy. The insulator was melted and quenched between the faces by the learned potential PET-MAD, with every mass set to 25 u, under restraints that keep the channel whole, its back bonds free of anions, the anions apart and the film unpolarised. Then r²SCAN relaxed it for up to about eight steps at one k-point, with the channel's inner planes held, and lined up the two sides by the potentials at their atoms. The insulator's edges are medians over 6 cells of the glass alone, which PET-MAD quenched and r²SCAN relaxed. They are from PBE0 with 1/ε∞ of exact exchange, in one snapshot of PET-MAD's zero-point and 300 K vibrations. The channel's edges are HSE06's at r²SCAN's lattice, with the valence edge raised as spin–orbit coupling raises r²SCAN's. The code is our DFT code, but for the channel's lattice and spin–orbit shift and the glass's ε∞, which are VASP's.", "check_against_measurements": {"summary": "This method failed its check, against internal photoemission from one group on 12 channels and photoemission from seven groups on silicon. Between channels, a change in the insulator's conduction edge over the channel's valence edge was 0.68 eV off (root mean square), where 0.5 was allowed and predicting no change gives 0.70. A change of insulator was 0.69 eV off for electrons, against 0.64, and 0.87 for holes, against 0.92. Without silica, both were about twice as far off as predicting no change. Against internal photoemission, the conduction edges of insulators other than silica lay 0.5 eV too low on silicon, on average, and 0.5 eV too high on germanium. Barriers for holes were 0.7 eV too high on average, and Al₂O₃'s and HfO₂'s on silicon 0.9 to 2.3 eV too high. Nine of the alloy channels weren't compared, SiGe among them. The channel's gap, which the barrier for electrons subtracts, is unchecked, as are the density, the permittivity and the bonds.", "properties": {}}, "caveats": ["The potential feels no long-range field, and it sets where the ions near the interface end up, and so the interface's dipole. Melting eight pairs again in r²SCAN moved their mean barriers by up to 0.7 eV, and the standard errors leave that out.", "A stack has a gap if r²SCAN gives it over 0.3 eV at its one k-point. The others are averaged in, and the mean is unsound if they are the majority.", "By our own rule, a cell is partly crystallised if its cations' strongest Bragg peak is over half a perfect crystal's. Glassy ones have 0.15 to 0.4 of it, and some lie between.", "The hybrid's gaps of these glasses can miss those of real films by about 2 eV either way. Silica's is 9.9 eV against a measured 8.9 (Afanas'ev and Stesmans, 2000)."], "this_stack": {"electron_barrier_ev": 1.714, "hole_barrier_ev": 2.692, "r2scan_gap_at_one_k_point_ev": 1.328}, "mean_of_all_stacks": {"electron_barrier_ev": 1.734, "hole_barrier_ev": 2.673, "percent_with_a_gap": 100.0}, "partly_crystallised": false, "strongest_bragg_peak_of_the_cations": 0.199, "mean_atom_of_the_channel_faces": {"bonds_to_insulator_anions": 2.0, "bonds_to_insulator_cations": 0.188, "bonds_along_the_face": 0.0, "share_with_under_four_bonds": 0.0}, "largest_force_left_ev_angstrom": 0.259, "quench_ps": 13.8, "structure_from_learned_potential": {"lattice_angstrom": [[11.814, 0.0, 0.0], [0.0, 11.814, 0.0], [0.0, 0.0, 38.967]], "sites_fractional": [["Ga", 0.0259, 0.9989, 0.3785], ["Ga", 0.2251, 0.2252, 0.3772], ["Ga", 0.0403, 0.5137, 0.3849], ["Ga", 0.2052, 0.7478, 0.3921], ["Ga", 0.5284, 0.0108, 0.385], ["Ga", 0.7281, 0.2361, 0.3713], ["Ga", 0.5321, 0.5182, 0.3824], ["Ga", 0.7345, 0.7468, 0.3771], ["As", 0.1268, 0.3747, 0.3418], ["Sb", 0.3809, 0.1158, 0.3442], ["As", 0.1266, 0.865, 0.342], ["Sb", 0.3699, 0.6356, 0.3499], ["As", 0.6202, 0.3796, 0.3398], ["Sb", 0.8784, 0.1148, 0.3395], ["As", 0.6209, 0.8757, 0.3408], ["Sb", 0.8851, 0.622, 0.3452], ["Ga", 0.0092, 0.2517, 0.3032], ["Ga", 0.2436, 0.9972, 0.3045], ["Ga", 0.0077, 0.7479, 0.3036], ["Ga", 0.2467, 0.5051, 0.3057], ["Ga", 0.5043, 0.2473, 0.3037], ["Ga", 0.7368, 0.9962, 0.3025], ["Ga", 0.5033, 0.7476, 0.3049], ["Ga", 0.7451, 0.5025, 0.304], ["As", 0.125, 0.125, 0.2653], ["Sb", 0.375, 0.375, 0.2653], ["As", 0.125, 0.625, 0.2653], ["Sb", 0.375, 0.875, 0.2653], ["As", 0.625, 0.125, 0.2653], ["Sb", 0.875, 0.375, 0.2653], ["As", 0.625, 0.625, 0.2653], ["Sb", 0.875, 0.875, 0.2653], ["Ga", 0.0087, 0.0, 0.2274], ["Ga", 0.2413, 0.25, 0.2274], ["Ga", 0.0087, 0.5, 0.2274], ["Ga", 0.2413, 0.75, 0.2274], ["Ga", 0.5087, 0.0, 0.2274], ["Ga", 0.7413, 0.25, 0.2274], ["Ga", 0.5087, 0.5, 0.2274], ["Ga", 0.7413, 0.75, 0.2274], ["As", 0.125, 0.375, 0.1895], ["Sb", 0.375, 0.125, 0.1895], ["As", 0.125, 0.875, 0.1895], ["Sb", 0.375, 0.625, 0.1895], ["As", 0.625, 0.375, 0.1895], ["Sb", 0.875, 0.125, 0.1895], ["As", 0.625, 0.875, 0.1895], ["Sb", 0.875, 0.625, 0.1895], ["Ga", 0.0087, 0.25, 0.1516], ["Ga", 0.2413, 0.0, 0.1516], ["Ga", 0.0087, 0.75, 0.1516], ["Ga", 0.2413, 0.5, 0.1516], ["Ga", 0.5087, 0.25, 0.1516], ["Ga", 0.7413, 0.0, 0.1516], ["Ga", 0.5087, 0.75, 0.1516], ["Ga", 0.7413, 0.5, 0.1516], ["As", 0.125, 0.125, 0.1137], ["Sb", 0.375, 0.375, 0.1137], ["As", 0.125, 0.625, 0.1137], ["Sb", 0.375, 0.875, 0.1137], ["As", 0.625, 0.125, 0.1137], ["Sb", 0.875, 0.375, 0.1137], ["As", 0.625, 0.625, 0.1137], ["Sb", 0.875, 0.875, 0.1137], ["Ga", 0.0128, 0.9983, 0.0744], ["Ga", 0.2447, 0.248, 0.0732], ["Ga", 0.0081, 0.505, 0.0759], ["Ga", 0.2466, 0.7441, 0.0766], ["Ga", 0.5037, 0.0068, 0.0754], ["Ga", 0.7524, 0.2398, 0.0739], ["Ga", 0.518, 0.4908, 0.0754], ["Ga", 0.7379, 0.7533, 0.0747], ["As", 0.1295, 0.3874, 0.0382], ["Sb", 0.3873, 0.129, 0.0303], ["As", 0.138, 0.8714, 0.0391], ["Sb", 0.3881, 0.6235, 0.0395], ["As", 0.6406, 0.3663, 0.0359], ["Sb", 0.886, 0.1171, 0.0313], ["As", 0.6141, 0.8798, 0.0384], ["Sb", 0.8845, 0.6381, 0.0361], ["Ga", 0.008, 0.2872, 0.9974], ["Ga", 0.285, 0.9556, 0.9993], ["Ga", 0.0385, 0.7442, 0.9972], ["Ga", 0.2387, 0.5277, 0.001], ["Ga", 0.5604, 0.2284, 0.9912], ["Ga", 0.7219, 0.9919, 0.9965], ["Ga", 0.4873, 0.7695, 0.9985], ["Ga", 0.7852, 0.476, 0.0025], ["O", 0.9541, 0.8283, 0.8653], ["O", 0.764, 0.0024, 0.48], ["Mg", 0.7241, 0.7151, 0.9573], ["O", 0.0863, 0.1415, 0.534], ["O", 0.4177, 0.8654, 0.9005], ["Ca", 0.6894, 0.3902, 0.5596], ["Ca", 0.1635, 0.6843, 0.7019], ["Ca", 0.3596, 0.6395, 0.6462], ["O", 0.975, 0.4447, 0.4224], ["Ca", 0.2636, 0.3128, 0.5976], ["Ca", 0.8858, 0.82, 0.4594], ["Ca", 0.0298, 0.5531, 0.47], ["O", 0.5212, 0.5718, 0.79], ["O", 0.4268, 0.0118, 0.7272], ["O", 0.9482, 0.0723, 0.9131], ["O", 0.7693, 0.5582, 0.7377], ["O", 0.5574, 0.1292, 0.7775], ["Ca", 0.6186, 0.5324, 0.8451], ["Ca", 0.123, 0.4705, 0.648], ["O", 0.1216, 0.6454, 0.893], ["Ca", 0.5943, 0.7972, 0.6594], ["Ca", 0.9538, 0.7254, 0.6485], ["Mg", 0.1293, 0.9784, 0.4484], ["Ca", 0.2023, 0.7833, 0.9383], ["O", 0.9969, 0.4253, 0.8118], ["O", 0.9909, 0.7369, 0.5872], ["O", 0.8146, 0.804, 0.5251], ["O", 0.5718, 0.2494, 0.5497], ["Ca", 0.6038, 0.2861, 0.4349], ["Ca", 0.4354, 0.3875, 0.7936], ["O", 0.8177, 0.5824, 0.844], ["Ca", 0.9364, 0.0638, 0.5039], ["O", 0.1389, 0.6324, 0.9788], ["Ca", 0.3374, 0.954, 0.6458], ["O", 0.1184, 0.6491, 0.5135], ["Ca", 0.1378, 0.5015, 0.9296], ["Ca", 0.9747, 0.2552, 0.4103], ["Ca", 0.2886, 0.442, 0.7233], ["O", 0.5078, 0.3119, 0.9551], ["O", 0.2525, 0.9122, 0.5951], ["O", 0.3292, 0.7988, 0.6744], ["Ca", 0.5945, 0.9452, 0.7589], ["O", 0.6586, 0.1187, 0.9739], ["O", 0.113, 0.124, 0.3914], ["Ca", 0.5021, 0.4135, 0.6601], ["O", 0.969, 0.4479, 0.905], ["O", 0.5071, 0.9426, 0.6221], ["O", 0.7109, 0.3738, 0.8206], ["O", 0.7596, 0.7462, 0.6362], ["O", 0.3509, 0.5986, 0.4802], ["Ca", 0.6203, 0.2092, 0.8256], ["O", 0.7825, 0.2984, 0.4116], ["O", 0.0857, 0.3882, 0.5948], ["O", 0.9694, 0.188, 0.4617], ["Ca", 0.5099, 0.0261, 0.8863], ["O", 0.1855, 0.9094, 0.8864], ["O", 0.213, 0.8387, 0.4289], ["O", 0.2568, 0.085, 0.4691], ["Ca", 0.3543, 0.4653, 0.8714], ["Ca", 0.3565, 0.8525, 0.8449], ["O", 0.7505, 0.8302, 0.4165], ["O", 0.762, 0.3272, 0.9056], ["Ca", 0.5028, 0.4585, 0.4855], ["Ca", 0.4656, 0.2001, 0.7325], ["Mg", 0.6822, 0.8925, 0.5103], ["O", 0.1466, 0.6056, 0.4082], ["O", 0.324, 0.6268, 0.733], ["Ca", 0.799, 0.7569, 0.5812], ["O", 0.692, 0.4161, 0.4722], ["O", 0.9662, 0.7162, 0.7061], ["O", 0.0931, 0.2367, 0.9603], ["Ca", 0.0438, 0.0154, 0.8655], ["O", 0.6044, 0.7927, 0.7182], ["O", 0.3438, 0.8666, 0.5178], ["Ca", 0.4278, 0.8708, 0.5738], ["O", 0.5647, 0.541, 0.5325], ["Ca", 0.3354, 0.6487, 0.7895], ["Ca", 0.5732, 0.3125, 0.8992], ["O", 0.3864, 0.6851, 0.5849], ["Mg", 0.5703, 0.7348, 0.7983], ["Ca", 0.1905, 0.7392, 0.593], ["Ca", 0.4297, 0.9921, 0.4797], ["O", 0.0515, 0.9017, 0.489], ["O", 0.9174, 0.5344, 0.6458], ["O", 0.6095, 0.4194, 0.6122], ["O", 0.2648, 0.2964, 0.4162], ["O", 0.762, 0.8876, 0.9649], ["O", 0.3369, 0.4083, 0.5564], ["Ca", 0.5671, 0.5694, 0.7279], ["Ca", 0.9964, 0.2864, 0.5541], ["O", 0.2714, 0.4701, 0.8159], ["Mg", 0.8384, 0.4255, 0.936], ["O", 0.117, 0.1855, 0.8495], ["Ca", 0.0451, 0.0415, 0.9629], ["Ca", 0.7878, 0.7465, 0.7353], ["O", 0.4783, 0.3894, 0.7187], ["O", 0.1179, 0.488, 0.7051], ["Ca", 0.7318, 0.6235, 0.511], ["Ca", 0.7797, 0.0216, 0.4245], ["O", 0.304, 0.4678, 0.9623], ["Ca", 0.7728, 0.7737, 0.8422], ["Ca", 0.915, 0.6361, 0.8917], ["Ca", 0.4514, 0.6946, 0.5201], ["O", 0.8885, 0.3741, 0.9814], ["O", 0.3719, 0.1327, 0.9113], ["O", 0.3134, 0.255, 0.77], ["Ca", 0.1359, 0.2374, 0.4853], ["O", 0.5594, 0.6976, 0.9633], ["Ca", 0.7239, 0.5556, 0.6335], ["Ca", 0.2258, 0.0217, 0.5476], ["Ca", 0.0011, 0.7804, 0.5308], ["O", 0.7597, 0.7372, 0.9082], ["O", 0.5832, 0.7261, 0.8475], ["O", 0.2183, 0.9873, 0.9576], ["O", 0.2082, 0.7274, 0.8261], ["O", 0.5462, 0.5986, 0.6648], ["Ca", 0.229, 0.7658, 0.4829], ["O", 0.7948, 0.5655, 0.5685], ["O", 0.0212, 0.8292, 0.9578], ["O", 0.4936, 0.445, 0.4226], ["Ca", 0.7696, 0.1496, 0.922], ["Ca", 0.0614, 0.2645, 0.9017], ["Ca", 0.1142, 0.5583, 0.8348], ["Ca", 0.4093, 0.8175, 0.725], ["O", 0.4387, 0.8318, 0.7858], ["Ca", 0.8822, 0.8798, 0.9203], ["Ca", 0.9311, 0.5305, 0.7048], ["O", 0.9725, 0.9593, 0.4207], ["Ca", 0.3084, 0.27, 0.9482], ["Mg", 0.3023, 0.9839, 0.9146], ["O", 0.8248, 0.2423, 0.5303], ["Ca", 0.3761, 0.0574, 0.7846], ["O", 0.5991, 0.7628, 0.4905], ["O", 0.6526, 0.1358, 0.8784], ["O", 0.1554, 0.654, 0.643], ["Ca", 0.3116, 0.1978, 0.8618], ["Ca", 0.5042, 0.5071, 0.9568], ["O", 0.746, 0.542, 0.9607], ["Ca", 0.5318, 0.1027, 0.5839], ["O", 0.6425, 0.6254, 0.3973], ["Ca", 0.5506, 0.7258, 0.9031], ["Ca", 0.3043, 0.4755, 0.4335], ["Ca", 0.4017, 0.2561, 0.5288], ["O", 0.3238, 0.434, 0.6423], ["Ca", 0.148, 0.3105, 0.8038], ["Ca", 0.8219, 0.4915, 0.7902], ["O", 0.5155, 0.5187, 0.8985], ["Ca", 0.9687, 0.5416, 0.5883], ["O", 0.4978, 0.1878, 0.4732], ["O", 0.3577, 0.8317, 0.9812], ["Mg", 0.1153, 0.7814, 0.8642], ["O", 0.231, 0.3551, 0.899], ["Ca", 0.8675, 0.3334, 0.4831], ["Ca", 0.5752, 0.7724, 0.4356], ["Ca", 0.6593, 0.1482, 0.5113], ["O", 0.3923, 0.0387, 0.8402], ["O", 0.3092, 0.3519, 0.4826], ["O", 0.0406, 0.3982, 0.5052], ["O", 0.7153, 0.8129, 0.7865], ["O", 0.3476, 0.146, 0.573], ["Ca", 0.8597, 0.3887, 0.8567], ["O", 0.8629, 0.6291, 0.4662], ["O", 0.503, 0.9431, 0.4257], ["Ca", 0.781, 0.5082, 0.4278], ["O", 0.4649, 0.3254, 0.848], ["Ca", 0.4675, 0.5098, 0.5813], ["Ca", 0.2256, 0.4867, 0.519], ["O", 0.6354, 0.1271, 0.3948], ["O", 0.577, 0.9892, 0.5371], ["Mg", 0.3453, 0.2179, 0.453]]}, "structure_after_r2scan": {"lattice_angstrom": [[11.814, 0.0, 0.0], [0.0, 11.814, 0.0], [0.0, 0.0, 38.967]], "sites_fractional": [["Ga", 0.0197, 0.9938, 0.379], ["Ga", 0.2175, 0.2204, 0.3803], ["Ga", 0.0361, 0.5104, 0.3841], ["Ga", 0.2026, 0.7451, 0.3907], ["Ga", 0.5264, 0.0113, 0.3831], ["Ga", 0.7281, 0.2351, 0.3692], ["Ga", 0.5263, 0.5155, 0.3804], ["Ga", 0.7347, 0.7418, 0.3742], ["As", 0.1267, 0.371, 0.3426], ["Sb", 0.3759, 0.119, 0.3452], ["As", 0.1244, 0.8645, 0.3419], ["Sb", 0.3687, 0.6366, 0.349], ["As", 0.6173, 0.3771, 0.3384], ["Sb", 0.8777, 0.1119, 0.3385], ["As", 0.6183, 0.8732, 0.3395], ["Sb", 0.8859, 0.6191, 0.3437], ["Ga", 0.0096, 0.2507, 0.3031], ["Ga", 0.2423, 0.9971, 0.3048], ["Ga", 0.008, 0.7478, 0.3029], ["Ga", 0.246, 0.5037, 0.306], ["Ga", 0.5016, 0.2451, 0.3033], ["Ga", 0.7345, 0.9937, 0.3019], ["Ga", 0.5014, 0.7453, 0.304], ["Ga", 0.7433, 0.5005, 0.3036], ["As", 0.125, 0.125, 0.2653], ["Sb", 0.375, 0.375, 0.2653], ["As", 0.125, 0.625, 0.2653], ["Sb", 0.375, 0.875, 0.2653], ["As", 0.625, 0.125, 0.2653], ["Sb", 0.875, 0.375, 0.2653], ["As", 0.625, 0.625, 0.2653], ["Sb", 0.875, 0.875, 0.2653], ["Ga", 0.0087, 0.0, 0.2274], ["Ga", 0.2413, 0.25, 0.2274], ["Ga", 0.0087, 0.5, 0.2274], ["Ga", 0.2413, 0.75, 0.2274], ["Ga", 0.5087, 0.0, 0.2274], ["Ga", 0.7413, 0.25, 0.2274], ["Ga", 0.5087, 0.5, 0.2274], ["Ga", 0.7413, 0.75, 0.2274], ["As", 0.125, 0.375, 0.1895], ["Sb", 0.375, 0.125, 0.1895], ["As", 0.125, 0.875, 0.1895], ["Sb", 0.375, 0.625, 0.1895], ["As", 0.625, 0.375, 0.1895], ["Sb", 0.875, 0.125, 0.1895], ["As", 0.625, 0.875, 0.1895], ["Sb", 0.875, 0.625, 0.1895], ["Ga", 0.0087, 0.25, 0.1516], ["Ga", 0.2413, 0.0, 0.1516], ["Ga", 0.0087, 0.75, 0.1516], ["Ga", 0.2413, 0.5, 0.1516], ["Ga", 0.5087, 0.25, 0.1516], ["Ga", 0.7413, 0.0, 0.1516], ["Ga", 0.5087, 0.75, 0.1516], ["Ga", 0.7413, 0.5, 0.1516], ["As", 0.125, 0.125, 0.1137], ["Sb", 0.375, 0.375, 0.1137], ["As", 0.125, 0.625, 0.1137], ["Sb", 0.375, 0.875, 0.1137], ["As", 0.625, 0.125, 0.1137], ["Sb", 0.875, 0.375, 0.1137], ["As", 0.625, 0.625, 0.1137], ["Sb", 0.875, 0.875, 0.1137], ["Ga", 0.0086, 0.0018, 0.0744], ["Ga", 0.2415, 0.2511, 0.0731], ["Ga", 0.0058, 0.5069, 0.0762], ["Ga", 0.2419, 0.748, 0.0768], ["Ga", 0.5005, 0.0093, 0.0755], ["Ga", 0.7475, 0.244, 0.0737], ["Ga", 0.5154, 0.4925, 0.0752], ["Ga", 0.7345, 0.7559, 0.0751], ["As", 0.1221, 0.3879, 0.038], ["Sb", 0.3795, 0.1306, 0.0309], ["As", 0.131, 0.8742, 0.0395], ["Sb", 0.3786, 0.6223, 0.0401], ["As", 0.6349, 0.3707, 0.0354], ["Sb", 0.8776, 0.1186, 0.0316], ["As", 0.6084, 0.8793, 0.039], ["Sb", 0.8808, 0.641, 0.0373], ["Ga", 0.9958, 0.2873, 0.9978], ["Ga", 0.2743, 0.96, 0.9994], ["Ga", 0.0272, 0.7505, 0.9976], ["Ga", 0.2246, 0.5322, 0.0012], ["Ga", 0.5454, 0.2329, 0.9921], ["Ga", 0.7113, 0.9961, 0.9971], ["Ga", 0.4759, 0.7704, 0.0001], ["Ga", 0.7806, 0.4838, 0.0029], ["O", 0.9239, 0.8303, 0.8647], ["O", 0.7555, 0.989, 0.4775], ["Mg", 0.7051, 0.7212, 0.9571], ["O", 0.0771, 0.138, 0.5308], ["O", 0.3831, 0.8652, 0.9028], ["Ca", 0.6532, 0.386, 0.5613], ["Ca", 0.0986, 0.6816, 0.7068], ["Ca", 0.3217, 0.6491, 0.653], ["O", 0.9721, 0.4424, 0.4219], ["Ca", 0.2265, 0.3075, 0.6083], ["Ca", 0.8678, 0.8118, 0.4585], ["Ca", 0.0158, 0.5429, 0.4711], ["O", 0.4777, 0.5783, 0.7893], ["O", 0.3886, 0.0191, 0.731], ["O", 0.9226, 0.0758, 0.9132], ["O", 0.7239, 0.5588, 0.739], ["O", 0.5276, 0.1297, 0.7793], ["Ca", 0.5822, 0.534, 0.8446], ["Ca", 0.0735, 0.476, 0.651], ["O", 0.0963, 0.65, 0.8936], ["Ca", 0.5474, 0.8094, 0.6551], ["Ca", 0.9044, 0.7233, 0.6477], ["Mg", 0.1201, 0.9679, 0.4479], ["Ca", 0.1908, 0.7905, 0.9383], ["O", 0.9622, 0.4299, 0.8129], ["O", 0.9504, 0.7208, 0.5884], ["O", 0.7875, 0.7906, 0.5238], ["O", 0.532, 0.2547, 0.5404], ["Ca", 0.5908, 0.288, 0.4278], ["Ca", 0.3931, 0.3926, 0.7931], ["O", 0.7814, 0.5878, 0.8448], ["Ca", 0.9156, 0.0621, 0.5027], ["O", 0.1272, 0.6391, 0.9795], ["Ca", 0.3157, 0.9741, 0.6266], ["O", 0.0907, 0.6386, 0.517], ["Ca", 0.1125, 0.5078, 0.9304], ["Ca", 0.9666, 0.2556, 0.4088], ["Ca", 0.2494, 0.453, 0.7156], ["O", 0.4882, 0.3156, 0.9564], ["O", 0.2201, 0.896, 0.5817], ["O", 0.3496, 0.8296, 0.6637], ["Ca", 0.5588, 0.9499, 0.7592], ["O", 0.6445, 0.1229, 0.9753], ["O", 0.1061, 0.1171, 0.3933], ["Ca", 0.4598, 0.4065, 0.6622], ["O", 0.9455, 0.4515, 0.9041], ["O", 0.49, 0.9306, 0.608], ["O", 0.6811, 0.3793, 0.8216], ["O", 0.714, 0.7381, 0.6329], ["O", 0.2977, 0.5803, 0.4772], ["Ca", 0.5872, 0.2164, 0.8261], ["O", 0.7766, 0.3038, 0.4092], ["O", 0.0465, 0.3762, 0.5997], ["O", 0.9486, 0.1818, 0.4596], ["Ca", 0.4828, 0.0267, 0.888], ["O", 0.1508, 0.9171, 0.8874], ["O", 0.2043, 0.8325, 0.4286], ["O", 0.246, 0.0691, 0.4732], ["Ca", 0.3249, 0.4735, 0.8712], ["Ca", 0.3338, 0.8465, 0.8461], ["O", 0.7463, 0.8259, 0.4137], ["O", 0.7357, 0.3318, 0.9073], ["Ca", 0.4941, 0.3885, 0.4931], ["Ca", 0.4235, 0.2012, 0.7371], ["Mg", 0.663, 0.8825, 0.5053], ["O", 0.1447, 0.6025, 0.4051], ["O", 0.2793, 0.6441, 0.7267], ["Ca", 0.757, 0.7364, 0.5781], ["O", 0.6786, 0.4092, 0.4722], ["O", 0.9101, 0.7156, 0.7059], ["O", 0.0785, 0.2382, 0.9602], ["Ca", 0.0126, 0.0211, 0.8647], ["O", 0.5699, 0.8124, 0.7153], ["O", 0.3329, 0.8365, 0.5107], ["Ca", 0.3935, 0.8315, 0.5672], ["O", 0.5297, 0.5292, 0.5308], ["Ca", 0.2952, 0.6584, 0.7857], ["Ca", 0.5461, 0.3171, 0.9], ["O", 0.3402, 0.6681, 0.5928], ["Mg", 0.531, 0.7385, 0.7988], ["Ca", 0.153, 0.728, 0.5953], ["Ca", 0.422, 0.9717, 0.4768], ["O", 0.0474, 0.8968, 0.4926], ["O", 0.8727, 0.5315, 0.6466], ["O", 0.5666, 0.4174, 0.6128], ["O", 0.2405, 0.2845, 0.4222], ["O", 0.7444, 0.8913, 0.9648], ["O", 0.2928, 0.3956, 0.5645], ["Ca", 0.5282, 0.5658, 0.7291], ["Ca", 0.9814, 0.2753, 0.5535], ["O", 0.2353, 0.4739, 0.8156], ["Mg", 0.821, 0.4269, 0.9368], ["O", 0.0881, 0.1902, 0.8501], ["Ca", 0.029, 0.0433, 0.9619], ["Ca", 0.7407, 0.7502, 0.7351], ["O", 0.4343, 0.3905, 0.7221], ["O", 0.064, 0.4929, 0.7083], ["Ca", 0.7081, 0.6039, 0.5058], ["Ca", 0.7771, 0.018, 0.4223], ["O", 0.2834, 0.4721, 0.9618], ["Ca", 0.7376, 0.7773, 0.8432], ["Ca", 0.8838, 0.6395, 0.8918], ["Ca", 0.4352, 0.6692, 0.5039], ["O", 0.8797, 0.3784, 0.9817], ["O", 0.3464, 0.1408, 0.9105], ["O", 0.2803, 0.2407, 0.7783], ["Ca", 0.1191, 0.2336, 0.4816], ["O", 0.5428, 0.6968, 0.9641], ["Ca", 0.6753, 0.5536, 0.6374], ["Ca", 0.1866, 0.9845, 0.5299], ["Ca", 0.973, 0.7696, 0.5325], ["O", 0.7312, 0.7463, 0.9074], ["O", 0.5422, 0.7312, 0.8483], ["O", 0.2035, 0.9891, 0.9583], ["O", 0.1781, 0.7312, 0.8264], ["O", 0.5073, 0.5865, 0.6685], ["Ca", 0.1983, 0.7469, 0.4813], ["O", 0.7621, 0.548, 0.5639], ["O", 0.0046, 0.8344, 0.9584], ["O", 0.4796, 0.4426, 0.4194], ["Ca", 0.7438, 0.1523, 0.9221], ["Ca", 0.0388, 0.2703, 0.9019], ["Ca", 0.0831, 0.5609, 0.8359], ["Ca", 0.3746, 0.8352, 0.7199], ["O", 0.4011, 0.8349, 0.7855], ["Ca", 0.8638, 0.8835, 0.9204], ["Ca", 0.8766, 0.5281, 0.7055], ["O", 0.9678, 0.9486, 0.4212], ["Ca", 0.2852, 0.2756, 0.9479], ["Mg", 0.2719, 0.9937, 0.9127], ["O", 0.8092, 0.2211, 0.529], ["Ca", 0.3426, 0.0495, 0.7877], ["O", 0.5858, 0.7517, 0.4827], ["O", 0.6215, 0.1419, 0.8791], ["O", 0.116, 0.6637, 0.6492], ["Ca", 0.2865, 0.204, 0.86], ["Ca", 0.4771, 0.5099, 0.9577], ["O", 0.7464, 0.5543, 0.9612], ["Ca", 0.5156, 0.0852, 0.5775], ["O", 0.6417, 0.619, 0.3941], ["Ca", 0.522, 0.7275, 0.9047], ["Ca", 0.2937, 0.4681, 0.4318], ["Ca", 0.3432, 0.2369, 0.54], ["O", 0.2703, 0.4253, 0.6557], ["Ca", 0.1132, 0.3119, 0.8046], ["Ca", 0.7903, 0.4973, 0.7915], ["O", 0.4866, 0.524, 0.8994], ["Ca", 0.9269, 0.5272, 0.5886], ["O", 0.4949, 0.1895, 0.4659], ["O", 0.3495, 0.837, 0.9828], ["Mg", 0.0863, 0.7861, 0.865], ["O", 0.2059, 0.362, 0.8989], ["Ca", 0.8492, 0.3245, 0.4831], ["Ca", 0.5687, 0.7696, 0.4277], ["Ca", 0.6363, 0.1439, 0.5049], ["O", 0.3629, 0.0346, 0.8434], ["O", 0.2964, 0.3279, 0.4897], ["O", 0.0232, 0.3871, 0.5054], ["O", 0.6761, 0.8134, 0.787], ["O", 0.3336, 0.1416, 0.5907], ["Ca", 0.8286, 0.3931, 0.8576], ["O", 0.8505, 0.6207, 0.4653], ["O", 0.4973, 0.9409, 0.4232], ["Ca", 0.7736, 0.5018, 0.4255], ["O", 0.4375, 0.3361, 0.8479], ["Ca", 0.4297, 0.5085, 0.5805], ["Ca", 0.2032, 0.4757, 0.5205], ["O", 0.6366, 0.1244, 0.3924], ["O", 0.5491, 0.9874, 0.5263], ["Mg", 0.3347, 0.2046, 0.4563]]}, "definitions": "The barrier for holes is the channel's valence edge less the insulator's, and that for electrons is the insulator's conduction edge less the channel's. By our own rule, the glass's valence edge passes over one filled level for every 20 anions, which in oxides usually puts it 0.2 to 0.7 eV under the highest, and with nitrogen can put it further. Its conduction edge passes over up to as many empty levels that are spread over fewer than ten atoms.", "run_times": ["r²SCAN and HSE06 on the channel's crystal in our DFT code (8 atoms): 91 s on 16 vCPUs (AMD EPYC).", "melt, quench and vibrations of the glass with PET-MAD, 6 runs (114 atoms): 2,491 to 3,576 s each on 4 vCPUs (AMD EPYC).", "r²SCAN relaxation of the glass in our DFT code, 6 runs (114 atoms): 143 to 1,750 s each on 16 vCPUs (AMD EPYC, Intel Xeon).", "levels of the glass in our DFT code, once with HSE06 and twice with dielectric-dependent PBE0, 6 runs (114 atoms): 460 to 734 s each on 16 vCPUs (AMD EPYC, Intel Xeon).", "melt and quench of the insulator on the channel with PET-MAD, 10 runs (258 atoms): 601 to 1,507 s each on 16 vCPUs (AMD EPYC, Intel Xeon).", "r²SCAN relaxation of the stack in our DFT code, 10 runs (258 atoms): 373 to 767 s each on 16 vCPUs (AMD EPYC, Intel Xeon)."]}